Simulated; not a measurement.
{"formula": "AgBiP2Se6", "space_group": "R-3", "property": "an insulator's gap by self-consistent GW, with excitons in the screening", "method": {"name": "QSGW with the vertex, starting from the crystal as relaxed in r²SCAN+rVV10", "program": "Our DFT code; VASP 6.6.1", "in_general": "Quasiparticle self-consistent GW, with a vertex that adds the attraction between electrons and holes to its screening, and so removes most of plain QSGW's excess. A like method missed measured gaps by 0.3 eV on average over 101 crystals (Großmann and colleagues, 2025). Spin–orbit coupling and phonons, which both narrow gaps, are left out. Our DFT code calculates the first step and VASP the further cycles. Our own scripts extrapolate the first step in plane waves and k-points, add the cycles' change, corrected for their coarse mesh, and interpolate onto denser bands."}, "values": {"band_gap_by_QSGW_with_the_vertex_in_eV": null, "least_direct_gap_by_QSGW_with_the_vertex_in_eV": null}, "structure": {"cell": {"a": 6.665, "c": 40.044}, "sites": [["Ag", "6c", 0, 0, 0.0932], ["Bi", "6c", 0, 0, 0.4125], ["P", "6c", 0, 0, 0.2223], ["P", "6c", 0, 0, 0.2789], ["Se", "18f", 0.0009, 0.3746, 0.6274], ["Se", "18f", 0.0113, 0.6475, 0.8716]], "relaxed_in": "r²SCAN+rVV10", "starting_structure": "a measured one from the Crystallography Open Database"}, "notes_on_the_results": {"notes": ["QSGW with the vertex: no result. With the vertex the cycles or their screening don't settle, or the gap closes, on 4 k-points. It counts as no value, but in a run on 4 k-points, with no correction, the gap in successive cycles was −0.08, −0.11, −0.08, −0.19, 0.09, −0.34 eV. In the last three the vertex multiplied ε∞ by 1.67, 1.54, 1.40, whereas a sound run has a steady factor of between 1 and 1.5. So coarse a mesh may be the cause.", "Plain QSGW, by VASP on top of our DFT code's G₀W₀ and without spin–orbit coupling or phonons, does give a gap. Between the two edge states HSE06 gives a gap of 2.06 eV, one step of GW from it gives 2.38 and QSGW gives 2.49. The last figure's numerical error is about ±0.14 eV. Spin–orbit coupling on Bi can narrow the gap by tenths of an eV or more where its p or d states form a band edge, above all a degenerate one."]}, "run_times": {"this_calculation": ["Our DFT code, G₀W₀@HSE06 quasiparticle energies with their ground state (20 atoms, 4 k-points, 1,306 bands, 100 eV screening cutoff): 22 s on 16 vCPUs (AMD EPYC).", "Our DFT code, G₀W₀@HSE06 quasiparticle energies with their ground state (20 atoms, 16 k-points, 1,306 bands, 100 eV screening cutoff): 45 s on 60 vCPUs (AMD EPYC).", "Our DFT code, G₀W₀@r²SCAN quasiparticle energies with their ground state, 2 runs (20 atoms, 1 k-point): 18 s (1,306 bands, 100 eV screening cutoff) and 29 s (1,402 bands, 105 eV screening cutoff) on 4 vCPUs (AMD EPYC).", "Our DFT code, G₀W₀@r²SCAN quasiparticle energies with their ground state (20 atoms, 1 k-point, 2,619 bands, 165 eV screening cutoff): 17 s on 16 vCPUs (AMD EPYC).", "Our DFT code, G₀W₀@r²SCAN quasiparticle energies with their ground state (20 atoms, 1 k-point, 5,036 bands, 260 eV screening cutoff): 55 s on 60 vCPUs (AMD EPYC).", "Our DFT code, r²SCAN+rVV10 single point with band energies (20 atoms, 25 k-points, bands at 2 k-points): 8 s on 4 vCPUs (AMD EPYC)."]}}